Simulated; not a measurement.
{"material": "GaN with Sc on 33.3% of the cation sites, with the dopants filling whole columns along c, stress-free", "wanted": "its permittivity, stiffness and piezoelectric constants", "series": ["GaN with 16 Sc on cation sites, in a cell of 48 formula units, stress-free: the dopants' arrangement changes", "GaN with n Sc on cation sites, in a cell of 48 formula units, with the dopants filling whole columns along c, stress-free: the number n changes"], "method": "Plane-wave PAW DFT in our DFT code, at 0 K, in a neutral periodic cell of 48 formula units, Ga32Sc16N48, with a smooth cutoff centred at 570 eV (510 in HSE06). Structures were searched with the learned potential PET-MAD, and relaxed on the forces of r²SCAN+rVV10. The cell's a and c are relaxed, and it keeps its hexagonal shape. Values in r²SCAN, PBEsol, LDA and HSE06 are each relaxed again in that functional, on its own lattice. Gaps are between the last filled and the first empty level on four k-points that include Γ, after a search for lower electronic states. Optical permittivities and Born charges are by perturbation theory, on k-points that our DFT code refines. The ions' harmonic response, the stiffness and the Berry phases are by finite differences on a shifted 2×2×2 k-mesh, and in HSE06 on those four points.", "definitions": "Permittivities are relative and at fixed strain, stiffnesses are at fixed field, and piezoelectric constants are the proper ones. All are those of one domain, with no part from moving walls, hopping defects or a change of phase. Axis 3 is c, from a cation to the anion that it bonds along c, and the tensors are averaged about it. d33f = e33/C33 and e31f = e31 − e33·C13/C33 are a clamped film's, kt² = e33²/(e33² + ε₀·ε33·C33), and the sound speed is the longitudinal one at open circuit. The effective polar frequency is that at which one vibration with all the Born charges' strength would give the ions' part of the permittivity. The shifts are means along axis 3, for a field or a strain along it, and linearity is tested only there. Coordinations are Hoppe's effective ones.", "known_errors": ["Mean errors of r²SCAN+rVV10 against measurements at room temperature, with marks that were set beforehand: undoped wurtzites' stiffness, 5% on 15 values (mark 10%); undoped wurtzites' piezoelectric constants, 17% on 6 values (mark 20%); undoped wurtzites' static permittivity, 8% on 5 values (mark 15%); d33 in wurtzite alloys other than AlScN, 57% on 4 values (mark 30%), which misses; their gain in d33, 37% on 6 changes with doping (mark 50%); wurtzites' optical permittivity, 12% on 11 values (mark 10%) and 37% on 5 changes with doping (mark 50%), which misses.", "For GaN alone, the sizes were off by these amounts: static permittivity +0 to +1% (2 values); stiffness −2 to +5% (5 values); optical permittivity +1% (1 value).", "Most alloys' measured values are films' or resonators', and laboratories differ by up to about half, so that error may not all be the method's. Strained films, GaN's piezoelectric constants and hosts other than AlN, GaN and ZnO weren't checked against measurements.", "Against denser k-meshes, in three alloys, the semilocal permittivities, stiffnesses and e33 moved by 0.2% at most, and the shears' e by under 2%.", "In 8 polar cells VASP, along our DFT code's patterns of shifts, differed on average by 12.6% in the ions' part of ε33, 1.2% in e33 and 0.3% in C33.", "In 12 nitride alloys, the standard deviation between two or three quasi-random arrangements was 0 to 8% in e33, 1 to 12% in d33f and 0 to 5% in ε33."], "phases": {"wurtzite": {"static_permittivity_33": {"r²SCAN+rVV10": 12.65, "r²SCAN": 12.73, "PBEsol": 13.4, "LDA": 13.02, "HSE06": 12.28}, "static_permittivity_11": {"r²SCAN+rVV10": 10.68, "r²SCAN": 10.76, "PBEsol": 11.29, "LDA": 10.98, "HSE06": 10.33}, "optical_permittivity_33": {"r²SCAN+rVV10": 5.84, "r²SCAN": 5.83, "PBEsol": 6.36, "LDA": 6.27, "HSE06": 5.44}, "optical_permittivity_11": {"r²SCAN+rVV10": 5.78, "r²SCAN": 5.76, "PBEsol": 6.26, "LDA": 6.18, "HSE06": 5.38}, "e33_C_per_m2": {"r²SCAN+rVV10": 1.59, "r²SCAN": 1.5, "PBEsol": 1.56, "LDA": 1.65, "HSE06": 1.53}, "e31_C_per_m2": {"r²SCAN+rVV10": -0.52, "r²SCAN": -0.48, "PBEsol": -0.5, "LDA": -0.54, "HSE06": -0.48}, "e15_C_per_m2": {"r²SCAN+rVV10": -0.28, "r²SCAN": -0.26, "PBEsol": -0.27, "LDA": -0.3, "HSE06": -0.26}, "d33_pm_per_V": {"r²SCAN+rVV10": 10.4, "r²SCAN": 9.5, "PBEsol": 10.8, "LDA": 11.1, "HSE06": 9.5}, "d31_pm_per_V": {"r²SCAN+rVV10": -4.2, "r²SCAN": -3.8, "PBEsol": -4.3, "LDA": -4.5, "HSE06": -3.8}, "d15_pm_per_V": {"r²SCAN+rVV10": -3.6, "r²SCAN": -3.3, "PBEsol": -3.8, "LDA": -4.0, "HSE06": -3.2}, "d33f_pm_per_V": {"r²SCAN+rVV10": 6.3, "r²SCAN": 5.95, "PBEsol": 6.5, "LDA": 6.54, "HSE06": 5.98}, "e31f_C_per_m2": {"r²SCAN+rVV10": -1.29, "r²SCAN": -1.19, "PBEsol": -1.27, "LDA": -1.38, "HSE06": -1.2}, "thickness_coupling_kt2_percent": {"r²SCAN+rVV10": 8.2, "r²SCAN": 7.3, "PBEsol": 7.9, "LDA": 8.6, "HSE06": 7.7}, "C33_GPa": {"r²SCAN+rVV10": 252, "r²SCAN": 253, "PBEsol": 239, "LDA": 252, "HSE06": 256}, "C11_GPa": {"r²SCAN+rVV10": 289, "r²SCAN": 287, "PBEsol": 275, "LDA": 291, "HSE06": 294}, "C12_GPa": {"r²SCAN+rVV10": 142, "r²SCAN": 137, "PBEsol": 136, "LDA": 147, "HSE06": 138}, "C13_GPa": {"r²SCAN+rVV10": 123, "r²SCAN": 119, "PBEsol": 118, "LDA": 128, "HSE06": 120}, "C44_GPa": {"r²SCAN+rVV10": 77, "r²SCAN": 78, "PBEsol": 72, "LDA": 75, "HSE06": 81}, "sound_speed_along_c_km_per_s": {"r²SCAN+rVV10": 7.33, "r²SCAN": 7.32, "PBEsol": 7.12, "LDA": 7.24, "HSE06": 7.37}, "gap_eV": {"r²SCAN+rVV10": 2.97, "r²SCAN": 2.98, "PBEsol": 2.54, "LDA": 2.73, "HSE06": 3.77}, "lattice_constants_A": {"r²SCAN+rVV10": [3.299, 5.192], "r²SCAN": [3.304, 5.208], "PBEsol": [3.299, 5.194], "LDA": [3.269, 5.145], "HSE06": [3.304, 5.202]}, "what_explains_them_in_r²SCAN+rVV10": {"c_over_a": 1.574, "mean_u": 0.3861, "least_and_most_buckling_of_a_column_A": [0.47, 0.66], "volume_per_cation_site_A3": 24.47, "density_g_per_cm3": 5.123, "by_element": {"Ga": {"coordination": 4.0, "bond_A": 1.957, "bader_charge_e": 1.64, "born_charge_11_33_e": [2.72, 2.76], "shift_against_N_pm_per_MV_per_cm": 0.28, "shift_against_N_pm_per_percent_of_strain": 1.02}, "Sc": {"coordination": 4.0, "bond_A": 2.08, "bader_charge_e": 1.9, "born_charge_11_33_e": [3.05, 3.29], "shift_against_N_pm_per_MV_per_cm": 0.37, "shift_against_N_pm_per_percent_of_strain": 1.73}, "N": {"coordination": 3.9, "bond_A": 1.99, "bader_charge_e": -1.73, "born_charge_11_33_e": [-2.83, -2.94]}}, "largest_shear_stress_that_the_held_shape_leaves_GPa": 0.3, "effective_polar_frequency_11_33_per_cm": [541, 477], "ions'_part_of_the_permittivity_33": {"linear": 6.81, "between fields of ±1 MV/cm": 6.81}, "with_the_ions_clamped": {"e33_C_per_m2": -0.86, "C33_GPa": 359}, "ions'_part_of_e33_C_per_m2": {"linear": 2.45, "between strains of ±0.5%": 2.45}}}}, "changes": {"from": "GaN with Sc on 33.3% of the cation sites, stress-free", "the wurtzite phase's static permittivity along c": {"r²SCAN+rVV10": -0.5, "r²SCAN": -0.46, "PBEsol": -0.49, "LDA": -0.51, "HSE06": -0.44, "methods_agree_on_the_sign": "yes"}, "the wurtzite phase's e33, in C/m²": {"r²SCAN+rVV10": -0.16, "r²SCAN": -0.14, "PBEsol": -0.15, "LDA": -0.17, "HSE06": -0.13, "methods_agree_on_the_sign": "yes"}, "the wurtzite phase's d33 with its plane clamped, in pm/V": {"r²SCAN+rVV10": -1.18, "r²SCAN": -0.99, "PBEsol": -1.19, "LDA": -1.33, "HSE06": -0.94, "methods_agree_on_the_sign": "yes"}, "the wurtzite phase's thickness coupling kt², in %": {"r²SCAN+rVV10": -1.9, "r²SCAN": -1.6, "PBEsol": -1.7, "LDA": -2.1, "HSE06": -1.6, "methods_agree_on_the_sign": "yes"}, "the wurtzite phase's C33, in GPa": {"r²SCAN+rVV10": 18, "r²SCAN": 17, "PBEsol": 17, "LDA": 20, "HSE06": 17, "methods_agree_on_the_sign": "yes"}}, "r²SCAN+rVV10_structure_of_the_wurtzite_phase": {"cell_A": [[9.896, 0.0, 0.0], [0.0, 11.427, 0.0], [0.0, 0.0, 10.384]], "fractional_positions": {"Ga": "0.9990 0.9993 0.0005; 0.1575 0.2485 0.0004; 0.0000 0.1635 0.2509; 0.1611 0.4131 0.2513; 0.9990 0.9993 0.5005; 0.1575 0.2485 0.5004; 0.0000 0.1635 0.7509; 0.1611 0.4131 0.7513; 0.9994 0.5006 0.0015; 0.1582 0.7532 0.0013; 0.0034 0.6696 0.2502; 0.1596 0.9191 0.2513; 0.9994 0.5006 0.5015; 0.1582 0.7532 0.5013; 0.0034 0.6696 0.7502; 0.1596 0.9191 0.7513; 0.3265 0.1662 0.2516; 0.3265 0.1662 0.7516; 0.5005 0.7524 0.0018; 0.4993 0.9211 0.2516; 0.5005 0.7524 0.5018; 0.4993 0.9211 0.7516; 0.8379 0.2478 0.0014; 0.6724 0.1604 0.2515; 0.8379 0.2478 0.5014; 0.6724 0.1604 0.7515; 0.6719 0.5032 0.0032; 0.8422 0.7488 0.0012; 0.8422 0.9163 0.2510; 0.6719 0.5032 0.5032; 0.8422 0.7488 0.5012; 0.8422 0.9163 0.7510", "Sc": "0.3264 0.9979 0.9966; 0.5022 0.2469 0.9970; 0.5017 0.4139 0.2485; 0.3264 0.9979 0.4966; 0.5022 0.2469 0.4970; 0.5017 0.4139 0.7485; 0.3245 0.5000 0.9980; 0.3281 0.6746 0.2470; 0.3245 0.5000 0.4980; 0.3281 0.6746 0.7470; 0.6747 0.9949 0.9972; 0.8399 0.4140 0.2479; 0.6747 0.9949 0.4972; 0.8399 0.4140 0.7479; 0.6713 0.6746 0.2473; 0.6713 0.6746 0.7473", "N": "0.0006 0.0029 0.1891; 0.1620 0.2490 0.1898; 0.9982 0.1631 0.4398; 0.1511 0.4092 0.4385; 0.0006 0.0029 0.6891; 0.1620 0.2490 0.6898; 0.9982 0.1631 0.9398; 0.1512 0.4092 0.9385; 0.0098 0.5075 0.1888; 0.1557 0.7600 0.1883; 0.0014 0.6628 0.4391; 0.1535 0.9126 0.4382; 0.0098 0.5075 0.6888; 0.1557 0.7600 0.6883; 0.0014 0.6628 0.9391; 0.1535 0.9126 0.9382; 0.3287 0.0006 0.2013; 0.5009 0.2363 0.2000; 0.3202 0.1722 0.4392; 0.5071 0.4227 0.4516; 0.3287 0.0006 0.7013; 0.5009 0.2363 0.7000; 0.3202 0.1722 0.9392; 0.5071 0.4227 0.9516; 0.3238 0.4969 0.2011; 0.4995 0.7624 0.1885; 0.3293 0.6766 0.4513; 0.5002 0.9118 0.4387; 0.3238 0.4969 0.7011; 0.4995 0.7624 0.6885; 0.3293 0.6766 0.9513; 0.5002 0.9118 0.9387; 0.6712 0.9958 0.2013; 0.8353 0.2388 0.1889; 0.6794 0.1677 0.4386; 0.8350 0.4162 0.4522; 0.6712 0.9958 0.7013; 0.8353 0.2388 0.6889; 0.6794 0.1677 0.9386; 0.8350 0.4162 0.9522; 0.6710 0.5026 0.1912; 0.8474 0.7561 0.1882; 0.6705 0.6694 0.4521; 0.8467 0.9085 0.4380; 0.6709 0.5026 0.6912; 0.8474 0.7561 0.6882; 0.6705 0.6694 0.9521; 0.8467 0.9085 0.9380"}}, "run_times": ["one phase's search with PET-MAD, and its r²SCAN+rVV10 relaxations in our DFT code, 2 runs (96 atoms): 112 to 146 s each on 8 vCPUs (AMD EPYC).", "r²SCAN+rVV10 relaxations and responses to fields and strains, for 1 phase, in our DFT code (96 atoms): 112 s on one H200.", "the phases relaxed again in r²SCAN, in our DFT code, with steps from PET-MAD (96 atoms): 69 s on 8 vCPUs (Intel Xeon).", "r²SCAN relaxations and responses to fields and strains, for 1 phase, in our DFT code (96 atoms): 77 s on one H200.", "the phases relaxed again in PBEsol, in our DFT code, with steps from PET-MAD (96 atoms): 29 s on 8 vCPUs (AMD EPYC).", "PBEsol relaxations and responses to fields and strains, for 1 phase, in our DFT code (96 atoms): 68 s on one H200.", "the phases relaxed again in LDA, in our DFT code, with steps from PET-MAD (96 atoms): 46 s on 8 vCPUs (AMD EPYC).", "LDA relaxations and responses to fields and strains, for 1 phase, in our DFT code (96 atoms): 57 s on one H200.", "HSE06 relaxations and responses to fields and strains, for 1 phase, in our DFT code (96 atoms): 206 s on one H200."]}